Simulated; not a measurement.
{"film": "amorphous In–Zn oxide (In:Zn = 1:1)", "defect": "one H in an oxygen vacancy", "method": "Plane-wave PAW DFT in VASP 6.6.1, with the potentials In_d, Ga_d_GW, Zn, O and H, at 450 eV, in a periodic amorphous cell of about 72 metal atoms, made self-consistent at the one k-point (¼, ¼, ¼). Each run begins with a rough one in PBEsol, which in a charged cell gives a BRMIX warning, as it starts from neutral atoms. Every run is a single point at a structure that r²SCAN relaxed in our DFT code, in a cell that a learned potential had quenched. A defect's structure is a minimum from a search about one site. It needn't be the lowest there, nor its charge the stable one. The cell has one defect for about 100 O, and a uniform background cancels any charge. Its O are matched to the perfect film's by the least movement, which also names any vacant site, and a distance from the defect is from the nearest of that site and its H. r²SCAN and LAK are meta-GGAs, and HSE06 is a screened hybrid. A shift is a core electron's binding energy, as XPS sees it, less its element's mean in the perfect cell. An initial-state shift has no hole, and is that of the depth of r²SCAN's 1s level, for the metals too. A shift with the hole comes from the cost in total energy of taking an electron from one atom's O 1s, In 3d, Ga 2p or Zn 2p shell and out of the cell, while the valence electrons relax, without spin, and the atoms and the other core electrons are held. That cost less the 1s level's depth is set against its mean over eight O, or two atoms of that metal, drawn at random from the perfect cell, and the difference is added to the initial-state shift. A defect's cell is aligned with the perfect one on the levels of the half of the atoms that lie furthest from the defect. The atoms described are any hydroxyl's O, the nearest metal to any H on metal and, where electrons are trapped, the nearby metal or pair of metals whose spheres gain most s electrons in r²SCAN. Beside an H, those must also match the metals that hold the electrons in our DFT code. If that leaves no O or no metal, the most changed one is added, which is that within 4 Å whose 1s level the defect moves most, up or down. In, Ga and Zn count as bonded to O within 2.65, 2.35 and 2.5 Å, and to H within 2.45, 2.2 and 2.25, and H to O within 1.3.", "film's_making": "The film is modelled by 7 cubic, periodic and stoichiometric cells of 162 atoms, with no surface and no hydrogen of their own. A learned potential cooled each from a melt, at 10 K/ps from 1,900 to 700 K, at no pressure. 5 more of this film's cells were dropped for beginning to crystallise. r²SCAN relaxed the cells to zero pressure, though a cube keeps a shear stress of about 1 GPa, and aged them: it put a vacancy (neutral, and +2) or a proton at each O, or a hydride beside each metal atom, relaxed, undid that and relaxed again, and kept any form that was over 0.04 eV lower with no O–O or metal–metal bond. A wider search can still find lower ones. A sputtered or ALD film isn't made so, and its structure may differ.", "known_errors": "An initial-state shift can have the wrong sign beside a defect: in our first 450 or so defects, r²SCAN's hole added 0.4 to 1.0 eV at a hydroxyl, and took 0.3 to 1.0 eV from a metal with trapped electrons, 0.2 ± 0.1 from a hydride's metal and 0.1 ± 0.2 from an O beside a vacancy. Beside a charged defect that was alone, with no free carriers, the shifts would be roughly 0.2 eV higher for each positive charge and lower for each negative one, which can be 100% of them, and that isn't added. The few drawn atoms leave the zero of the shifts with a hole unsure by about 0.04 eV, or 8% of a shift of 0.5 eV. In five defects' cells, a cutoff of 600 eV or four k-points moved r²SCAN's shifts by at most 0.01 eV, or 2% of their mean size. Between gases, such shifts were within about 5% of those of PySCF with all electrons, though each metal had only two or three gases. No larger cell was tried, and no second code has repeated a film.", "lab_check": "Against hydroxyls' measured O 1s shifts in eight crystalline hydroxides and oxyhydroxides, r²SCAN's were 14% (0.16 eV) off on average, mostly too small, which passes our bar of 25%. LAK's and HSE06's were 12% off. In amorphous InGaZnO₄, ZnGa₂O₄ and ZnAl₂O₄, seven separations of O 1s from a metal's line, less the same in that metal's own oxide, were 92% (0.23 eV) off in r²SCAN, which misses that bar, though the sources themselves scatter by 0.1 to 0.3 eV. The shifts of metal–metal bonds in GaSe and InSe had the right sign and were 33% too small, but are too few for a test. No shift at a vacancy or a hydride was checked.", "series": "XPS shifts: single H atoms in oxygen vacancies in amorphous In–Zn oxide (In:Zn = 1:1)", "cell": {"name": "cell 7, site 151", "atoms_with_no_defect": "In36 Zn36 O90", "side_Å": 12.81, "film's_density_g/cm³": 6.32}, "charge": "+1", "hydrogen_is": "H on metal", "metals_about_the_vacant_site_in_the_perfect_film": "InZn3", "atoms_within_4_Å_of_the_defect_or_described_below,_by_their_numbers_in_this_cell,_xyz_in_Å": "the vacant site: 0.13 0.48 0.15; H 161: 0.00 0.00 0.00; In 23: 1.27 -0.20 1.40; Zn 47: 0.29 -1.42 -1.16; Zn 46: -1.97 0.13 0.16; O 84: -1.98 1.94 -0.54; O 76: 2.84 0.86 0.25; O 105: -0.50 -1.16 2.51; O 158: 0.33 -2.82 0.16; O 137: -2.50 -1.65 0.07; O 107: -0.48 -1.13 -2.82; Zn 59: 0.23 2.92 2.04; O 143: 1.46 1.31 2.81; O 150: 2.16 -1.45 -1.93; Zn 41: 2.88 0.36 -1.64; O 101: 2.77 -1.62 1.27; In 31: -1.39 -2.90 1.35; O 104: 0.85 3.53 -1.44; O 155: -2.95 0.85 1.83; In 15: -1.62 0.41 3.46; Zn 67: -2.67 2.78 1.31; Zn 43: 2.77 -2.58 -0.44; O 148: 1.76 3.77 1.28; O 142: -1.15 3.98 1.13; In 26: -1.19 3.93 -1.10; Zn 61: 3.31 2.79 0.45", "about_this_form": ["The film doesn't go back once this defect is undone, so its changes include a lasting rearrangement."], "atoms": [{"line": "O 1s of atom 84", "is": "the most changed O within 4 Å", "neighbours_(and_how_many_O_each_metal_has)": "Zn at 1.93 Å (4 O), Zn at 1.94 Å (3 O), Zn at 2.15 Å (4 O), In at 2.22 Å (5 O)", "from_the_defect_Å": 2.66, "in_the_perfect_film": "Zn at 1.89 Å (4 O), Zn at 1.96 Å (4 O), In at 2.11 Å (5 O)", "moved_from_there_Å": 0.72, "initial-state_shift_in_r²SCAN_eV": 0.15, "of_which_the_change_from_the_perfect_film_eV": 0.65, "shift_with_the_hole_eV": {"r²SCAN": 0.15, "LAK": 0.14, "HSE06": 0.14}}, {"line": "Zn 2p of atom 47", "is": "the nearest metal to an H on metal", "neighbours": "O at 1.85, 1.93 and 2.02 Å; H at 1.86 Å; nearest metal Zn at 2.84 Å", "from_the_defect_Å": 1.86, "in_the_perfect_film": "O at 1.88, 1.97, 2.03 and 2.10 Å; nearest metal Zn at 2.89 Å", "moved_from_there_Å": 0.29, "initial-state_shift_in_r²SCAN_eV": 0.59, "of_which_the_change_from_the_perfect_film_eV": 0.54, "shift_with_the_hole_eV": {"r²SCAN": 0.19, "LAK": 0.16, "HSE06": 0.19}}], "other_atoms_within_4_Å": {"columns": "the atom (and its neighbours), its distance from the defect in Å, its initial-state shift in r²SCAN, and the change in that from the perfect film, in eV", "rows": ["In 23 (4 O and 1 H, was 5 O) 1.83 0.57 0.62", "Zn 46 (3 O and 1 H, was 4 O) 1.98 1.06 1.04", "O 76 (In2Zn2) 2.74 -0.08 0.18", "O 105 (In3Zn) 2.81 0.48 0.03", "O 158 (InZn2) 2.84 -0.36 0.01", "O 137 (In2Zn) 3.00 -0.41 0.24", "O 107 (InZn2) 3.08 -0.51 -0.04", "Zn 59 (4 O) 3.08 0.50 0.35", "O 143 (InZn3, was InZn2) 3.09 0.38 0.41", "O 150 (Zn4) 3.24 0.00 0.07", "Zn 41 (4 O) 3.28 0.05 0.05", "O 101 (In2Zn2) 3.45 0.33 0.01", "In 31 (6 O) 3.49 -0.33 0.04", "O 104 (In2Zn, was In2Zn2) 3.51 -0.29 -0.42", "O 155 (In2Zn2) 3.53 0.65 0.23", "In 15 (5 O) 3.75 0.40 0.02", "Zn 67 (4 O) 3.80 0.18 0.27", "Zn 43 (4 O) 3.81 -0.45 0.05", "O 148 (InZn3) 3.84 -0.30 0.00", "O 142 (In2Zn2) 3.85 -0.21 0.01", "In 26 (5 O) 3.90 -0.14 -0.13", "Zn 61 (4 O) 3.94 -0.07 0.07"]}, "initial-state_shifts_in_r²SCAN_of_the_cell's_89_O": {"mean_change_from_the_perfect_film_of_the_13_within_4_Å_eV": 0.11, "greatest_eV": {"here": 0.71, "at_the_same_sites_in_the_perfect_film": 0.75}, "number_over_+0.8_eV": {"here": 0, "at_the_same_sites_in_the_perfect_film": 0}}, "rough_addition_to_the_shifts_beside_the_defect_if_it_were_alone,_with_no_background_or_free_carriers,_as_a_point_charge_in_the_film's_calculated_static_permittivity_eV": 0.18, "mean_seconds_for_one_hole_on_16_vCPUs,_with_the_last_two_starting_from_r²SCAN's_orbitals": {"the start in PBEsol": 181, "r²SCAN": 485, "LAK": 448, "HSE06": 1732}, "run_times": ["r²SCAN ground state, with core levels and field gradients, in VASP, 2 runs (162 atoms): 746 to 1,007 s each on 16 vCPUs (AMD EPYC, Intel Xeon).", "single points with a core hole in r²SCAN, then LAK, then HSE06, in VASP, 2 runs (162 atoms): 2,824 to 2,869 s each on 16 vCPUs (Intel Xeon).", "LAK ground state, with core levels and field gradients, in VASP (162 atoms): 787 s on 16 vCPUs (Intel Xeon).", "HSE06 ground state, with core levels and field gradients, in VASP (162 atoms): 2,870 s on 16 vCPUs (Intel Xeon)."]}